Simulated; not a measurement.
{"formula": "ZnMnSi4O10", "space_group": "P4/ncc", "property": "refractive index and optical absorption", "method": {"name": "r²SCAN+U by independent particles, moved to HSE06's gap, without excitons, local fields, phonons or spin–orbit coupling", "program": "dft", "known_error": "We have no test on magnets, and in our tests on 54 other crystals with direct gaps over 1.2 eV, it missed the refractive index measured below the gap by 3% on average."}, "notes": ["In a magnet one shift for all transitions is crude, and those within an ion's own shell, which colour many such crystals, are missing.", "The onsets share the error of HSE06's gap. We have no test on such salts of divalent manganese, and in our tests on ten ionic halides without moments, to which it gave 4 to 6 eV, HSE06 was 1.1 to 2.6 eV narrower than the measured band gap.", "The remaining notes are on the crystal's structure and ground state.", "In our tests on oxides of divalent Mn or Ni, the gap in r²SCAN with a U was mostly too narrow, by up to 1.8 eV.", "r²SCAN+U can choose the wrong magnetic order, or give one to a crystal that really has none."], "caution": "The crystal's structure or ground state is in some doubt; see the notes after the results.", "values": {"refractive_index_at_long_wavelengths": 1.62, "electronic_permittivity": 2.64, "refractive_index_at_589_nm": 1.64, "refractive_index_at_589_nm_by_polarisation": {"across c": 1.64, "along c": 1.63}, "birefringence_at_long_wavelengths": 0.005, "birefringence_at_589_nm": 0.006, "abbe_number": 63, "onset_of_direct_absorption_at_1_per_μm_eV": 5.66, "onset_above_band_gap_eV": 1.39, "onset_of_direct_absorption_at_10_per_μm_eV": 7.3, "direct_absorption_at_589_nm_per_μm": 0, "efficiency_of_an_ideal_solar_cell_0.5_μm_thick_by_direct_absorption_percent": 0.0}, "structure": {"origin_choice": 2, "cell": {"a": 7.29, "c": 14.748}, "sites": [["Zn", "4b", 0.75, 0.25, 0], ["Mn", "4c", 0.25, 0.25, 0.056], ["Si", "16g", 0.0143, 0.5978, 0.1451], ["O", "8f", 0.5673, 0.4327, 0.25], ["O", "16g", 0.007, 0.1843, 0.8734], ["O", "16g", 0.0273, 0.6659, 0.4256]], "relaxed_in": "r²SCAN+U (U = 1.7 eV on Mn)", "starting_structure": "a calculated one from the Materials Project"}, "ground_state": {"method": "r²SCAN+U", "program": "dft", "energy_above_hull_meV_per_atom": 67, "magnetic_order": "antiferromagnetic", "kind_of_order_is_decided_in_this_method": false}, "notes_on_the_results": {"notes": ["Every transition is moved up by 1.10 eV, which makes the least direct gap 4.35 eV, as in HSE06. The band gap in HSE06 is 4.26 eV, and without phonons nothing is absorbed between the two.", "The transition across r²SCAN+U's least direct gap, at Γ, is forbidden or nearly so: its Kane energy 2|p|²/m is under 0.01 eV. No transition at that point up to 3.0 eV higher has a mean Kane energy of 1 eV.", "Direct absorption that is under 1 per μm, but can still matter in a thick piece, begins at the least direct gap of 4.35 eV.", "Some polarisation reaches 1 per μm at 5.64 eV, and at 5.97 eV all of them do, a spread of 0.33 eV. By axis, it is first reached at 5.64 eV across c and 5.97 eV along c. In between, the strongest absorption falls back to 1.3 per μm, at 5.82 eV.", "The remaining notes are on the crystal's structure and ground state.", "The magnetic order is undecided, since the lowest states are too close to rank with confidence."]}, "run_times": {"this_property": ["HSE06 single point with band energies (64 atoms, 8 k-points, bands at 3 k-points, spin-polarised): 1.7 min on 32 vCPUs (Intel Xeon).", "r²SCAN+U single point with independent-particle optics (64 atoms, 75 k-points, 401 bands, k·p interpolation between the k-points, spin-polarised): 7.1 min on 16 vCPUs (Intel Xeon).", "r²SCAN+U single point with independent-particle optics (64 atoms, 75 k-points, 1 k-point for the optics, 115 empty bands, spin-polarised): 3.8 min on 16 vCPUs (Intel Xeon).", "Together these used 3.8 vCPU-hours."]}}